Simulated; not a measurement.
{"formula": "Ca2Ag5Zn12", "space_group": "R-3m", "property": "orbital make-up of the electronic states", "method": {"name": "r²SCAN, with Löwdin's projections of the states", "program": "our DFT code", "known_error": "In our tests on 61 crystals, our DFT code and VASP agreed within 0.05 eV on a centre and 1 point on a share nine times in ten, but another choice of orbitals often changes a share by 10 to 60% of itself, and typically moves a centre by 0.1 eV, or by 0.3 for an early metal's d and 0.7 for a metal's p."}, "notes": ["Our DFT code projects the states on free atoms' orbitals, made orthogonal by Löwdin's method, and our own script averages over energy, so counts and shares are approximate.", "A shell's centre is the mean energy of the middle 80% of its filled states, over all its element's atoms, and its marks are the means around their 10% and 90% points. Its count includes its share of the bonds, so a formally empty shell has one too.", "In our tests against measurement (in arXiv:1505.05245 and arXiv:2007.11150), r²SCAN put the d states of Zn and Cd 1.6 to 3.2 eV too high.", "Energies are from the Fermi level, and states are counted down to −12 eV, or −17 for Zn 3d. A shell may have gaps between its marks, so its centre is a mean and needn't be a level. Weight in a distant band can pull a mark far out, and the centre too.", "Densities of states are of both spins, and are converged to about 5%, except beside narrow peaks and in dips. Those at the Fermi level are averaged over about 0.1 eV, so beside a steep edge they take in its tail.", "The empty d shell of Ca is projected on for the shares, and not for the counts.", "The d shell of Ca is wide enough to take in part of the neighbours' states, so its weight at the Fermi level can be too high."], "caution": "Some of these results are doubtful; see the notes after them.", "values": {"filled_shells": {"Ag 4d": {"electrons_per_atom": 9.9, "centre_eV": -5.33, "lower_mark_eV": -6.8, "upper_mark_eV": -4.0}, "Zn 3d": {"electrons_per_atom": 10.0, "centre_eV": -7.59, "lower_mark_eV": -8.1, "upper_mark_eV": -7.0}}, "states_at_the_fermi_level_per_eV_per_atom": 0.31, "mean_states_per_eV_per_atom_in_ranges_from_the_fermi_level": {"−1.5 to 0 eV": 0.33, "−0.3 to 0 eV": 0.33, "0 to 0.3 eV": 0.27, "0 to 1.5 eV": 0.28}, "shares_at_the_fermi_level_percent": {"Ca 3d": 23, "Ag 4d": 3, "Zn 3d": 1, "the rest": 73}, "states_at_the_fermi_level_per_eV_per_atom_of_its_element": {"Ca 3d": 0.67, "Ag 4d": 0.037, "Zn 3d": 0.006}}, "structure": {"cell": {"a": 9.185, "c": 13.248}, "sites": [["Ca", "6c", 0, 0, 0.3404], ["Ag", "6c", 0, 0, 0.1025], ["Ag", "9d", 0.5, 0, 0.5], ["Zn", "18f", 0.2999, 0, 0], ["Zn", "18h", 0.1612, 0.8388, 0.4881]], "relaxed_in": "r²SCAN", "starting_structure": "a calculated one from the Alexandria database"}, "ground_state": {"method": "r²SCAN", "program": "our DFT code", "energy_above_hull_meV_per_atom": 36, "magnetic_order": "none"}, "notes_on_the_results": {"notes": ["Within 1.5 eV of the Fermi level the density of states, per eV and atom and averaged over about 0.1 eV, is highest (0.39) at −0.65 eV. Within 1.5 eV of the Fermi level it is lowest (0.19) at +1.45 eV.", "The rest of the states lies in shells that aren't named, such as most elements' outer s, or in no orbital, as between the atoms. At the Fermi level it is so large that the named shells are a poor description. Most metals' empty p shells aren't projected on, so their neighbours' counts and shares take in part of that weight."]}, "run_times": {"this_property": ["Our DFT code, r²SCAN single point with density of states, 2 runs (19 atoms, 5×5×5 k-mesh, 10×10×10 k-mesh for the density of states): 28 to 58 s each on 16 vCPUs.", "Of these, the runs added for the analysis of the shells (methods run: r²SCAN) used 15 vCPU-minutes.", "Of these, the runs added for the analysis of the Fermi level (methods run: r²SCAN) used 7.5 vCPU-minutes.", "A calculation may also rest on runs that weren't added for it."]}}